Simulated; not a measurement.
{"formula": "TbAg(C2O4)(SO4)·H2O", "space_group": "C2/m", "property": "dielectric response", "method": {"name": "r²SCAN perturbation theory for the field, and r²SCAN+rVV10 finite displacements for the vibrations, at 0 K", "program": "our DFT code", "known_error": "In our tests against measurements, in r²SCAN, electronic permittivities under 5, in transition metals' compounds, were typically 10% off (4 crystals); in oxides with 4f in the core, three electronic ones were within 7%, but no tested crystal was molecular or hydrogen-bonded."}, "notes": ["Harmonic stretches of bonds to H lie several per cent above the real ones.", "The indices and the reflectance, at normal incidence, hold well below the gap and above the vibrations, and the polarisability is by Clausius and Mossotti's relation. A single permittivity is a mean over directions, and the single index and the reflectance follow from the mean electronic permittivity. The principal indices are listed lowest first, and the birefringence is their spread.", "Tensors have x along a and y in the plane of a and b, and a Born tensor is that of the atom at its site's listed position, with a row for each direction of the field. An element's sites are numbered in the structure's order.", "The listed frequencies are harmonic, at Γ and transverse, with each degenerate set given once, and a negative one is imaginary. Stability away from Γ wasn't calculated.", "The remaining notes are on the crystal's structure and ground state.", "Tb is calculated as trivalent, with its 4f electrons held in the core, so their moment and levels are left out. Its PAW file is pslibrary's, regenerated with an added f projector that was set by agreement with VASP.", "Tb's filled 4f level can really lie above the anions' bands, and narrow the gap greatly.", "r²SCAN+rVV10 puts Cu's and Ag's filled d levels too high, so such a compound's gap is typically 0.8 to 1.5 eV too narrow, and can close."], "caution": "Some of these results are doubtful; see the notes after them.", "values": {"static_permittivity": null, "electronic_permittivity": 2.86, "ionic_permittivity": null, "refractive_index": 1.69, "principal_refractive_indices": [1.665, 1.667, 1.74], "birefringence": 0.076, "reflectance_below_the_gap": 0.066, "electronic_polarisability_Å3_per_formula_unit": 17.2, "static_permittivity_tensor": null, "electronic_permittivity_tensor": [[2.91, 0, 0.13], [0, 2.77, 0], [0.13, 0, 2.9]], "born_charges_e": [{"site": "Ag", "mean": 1.23, "tensor": [[1.24, 0, -0.2], [0, 1.36, 0], [-0.28, 0, 1.08]]}, {"site": "Tb", "mean": 4.08, "tensor": [[4.15, 0, 0.67], [0, 3.99, 0], [0.49, 0, 4.11]]}, {"site": "H1", "mean": 0.56, "tensor": [[0.4, 0, -0.11], [0, 0.42, 0], [-0.04, 0, 0.87]]}, {"site": "H2", "mean": 0.66, "tensor": [[1.04, 0, 0.5], [0, 0.37, 0], [0.39, 0, 0.57]]}, {"site": "C1", "mean": 1.59, "tensor": [[2.02, 0, 0.83], [0, 1.17, 0], [0.98, 0, 1.57]]}, {"site": "C2", "mean": 1.53, "tensor": [[1.99, 0, 0.87], [0, 0.42, 0], [0.94, 0, 2.17]]}, {"site": "S", "mean": 3.85, "tensor": [[4.08, 0, -0.38], [0, 3.88, 0], [-0.03, 0, 3.58]]}, {"site": "O1", "mean": -1.44, "tensor": [[-1.7, 0, -0.7], [0, -0.56, 0], [-0.39, 0, -2.06]]}, {"site": "O2", "mean": -1.46, "tensor": [[-1.93, 0, -0.41], [0, -0.53, 0], [-0.76, 0, -1.9]]}, {"site": "O3", "mean": -1.65, "tensor": [[-1.21, 0, 0.16], [0, -0.93, 0], [0.05, 0, -2.82]]}, {"site": "O4", "mean": -1.17, "tensor": [[-1.46, 0, 0.05], [0, -0.74, 0], [0.06, 0, -1.3]]}, {"site": "O5", "mean": -1.5, "tensor": [[-2.55, 0, -0.23], [0, -0.89, 0], [-0.25, 0, -1.06]]}, {"site": "O6", "mean": -1.39, "tensor": [[-1.61, 0.19, -0.76], [-0.02, -1.35, 0.18], [-0.78, 0.25, -1.2]]}, {"site": "O7", "mean": -1.76, "tensor": [[-1.44, 0.57, 0.24], [0.61, -2.63, -0.31], [0.2, -0.42, -1.2]]}], "infrared_active_frequencies_cm-1": [-240, 51, 57, 76, 87, 100, 135, 138, 148, 148, 167, 173, 195, 200, 214, 234, 249, 274, 280, 304, 383, 392, 424, 449, 468, 491, 512, 587, 604, 618, 625, 653, 804, 807, 1023, 1066, 1112, 1189, 1360, 1360, 1629, 1640, 1673, 3452, 3738], "permittivity_that_each_adds": null, "other_optical_frequencies_cm-1": [-197, 50, 65, 73, 79, 106, 107, 108, 130, 131, 138, 160, 169, 180, 199, 208, 221, 248, 279, 283, 306, 395, 432, 457, 516, 572, 589, 589, 608, 616, 633, 638, 652, 816, 849, 930, 952, 1025, 1069, 1099, 1193, 1476, 1490, 1631, 1634, 1650, 3453, 3732], "highest_polar_longitudinal_frequency_cm-1": 3749}, "structure": {"cell": {"a": 13.526, "b": 6.876, "c": 9.011, "beta": 116.12}, "sites": [["Ag", "4i", 0.0818, 0, 0.1665], ["Tb", "4i", 0.2444, 0, 0.7623], ["H", "4i", 0.3053, 0, 0.4813], ["H", "4i", 0.4179, 0, 0.6416], ["C", "4g", 0, 0.39, 0], ["C", "4i", 0.0182, 0, 0.4305], ["S", "4i", 0.3283, 0, 0.2031], ["O", "4i", 0.0557, 0, 0.7154], ["O", "4i", 0.1198, 0, 0.4723], ["O", "4i", 0.2561, 0, 0.0229], ["O", "4i", 0.3378, 0, 0.6006], ["O", "4i", 0.4441, 0, 0.238], ["O", "8j", 0.0896, 0.3083, 0.0892], ["O", "8j", 0.1986, 0.3274, 0.7217]], "relaxed_in": "r²SCAN+rVV10", "starting_structure": "a calculated one from the Materials Project"}, "ground_state": {"method": "r²SCAN+rVV10", "program": "our DFT code", "energy_above_hull_meV_per_atom": 54, "magnetic_order_without_4f_moments": "none"}, "notes_on_the_results": {"notes": ["The static permittivity is too unsure to count as a result. A vibration at Γ is imaginary, at 240i cm⁻¹, so in r²SCAN+rVV10 the crystal would distort, unless zero-point motion or heat holds it. The ions' response holds only at a minimum. Moving the atoms along the vibration at 240i cm⁻¹ would lower the space group to C2. From the electrons and the real vibrations alone, the static permittivity would be 6.22 along b, and from 5.69 to 7.17 in the plane of a and c, with a mean of 6.36. That leaves out a polar vibration that came out imaginary or at zero, so a real crystal's value may be far higher for a field along that vibration's dipole.", "The lowest optical vibration's kinetic energy is 76% H and 22% O, and the highest one's 94% H.", "By site, the lowest vibration's kinetic energy is 76% H1 and 18% O7.", "The structure's symmetry forbids piezoelectricity."]}, "run_times": {"this_property": ["Our DFT code, r²SCAN+rVV10 finite-difference Γ-point phonons with their ground state (32 atoms, 30 k-points): 86 min on 16 vCPUs (Intel Xeon).", "Our DFT code, r²SCAN DFPT permittivity and Born charges with their ground state (32 atoms, 30 k-points): 2.5 min on 16 vCPUs (AMD EPYC).", "Together these used 24 vCPU-hours."]}}